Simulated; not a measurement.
{"property": "core-level binding energies and their shifts (XPS)", "surface": "α-cristobalite SiO₂(101) with 4.9 single silanols per nm²", "species": "Sb(NMe2)3 (tris(dimethylamido)antimony), after a reaction on the surface. It has become C6H19N3Sb (with H from the slab, bonded to the surface's O). Within the slab 1 O–H bond opened.", "structure_from": "r²SCAN+rVV10 in our DFT code relaxed it, after a search with a learned potential. That search was for the whole adsorbate and met this product on the way, so other products may lie lower, and the barrier to it wasn't calculated. In that functional it lies at -1.32 eV from the clean slab and the free adsorbate.", "series": ["Core levels of the products of the adsorption of compounds of Sb on α-cristobalite SiO₂(101) with 4.9 single silanols per nm², changing the ligands", "Core levels of the products of the adsorption of the compounds M(NMe2)3 on α-cristobalite SiO₂(101) with 4.9 single silanols per nm², changing the central atom M", "Core levels of the products of the adsorption of Sb(NMe2)3 on the metals, nitrides and oxides that meet in selective deposition, changing the surface"], "slab": "The slab was cut from the bulk crystal, with two sheets of tetrahedra. Its lowest layers are held at the bulk's places, and their cut bonds are capped with H. Its top was annealed with the learned potential PET-MAD-S 1.6, and r²SCAN+rVV10 then chose among several forms. Here its cell has 64 O, 32 Si, 34 H, Sb, 6 C and 3 N in all, on 1.63 nm², which makes 0.61 of the added species per nm².", "definition": "A binding energy is the energy that takes one electron out of that atom's core shell, with the other electrons relaxed and the nuclei held, as in the main line of an X-ray photoelectron spectrum (XPS). It counts from the clean face's vacuum level, with the substrate's own lines held where they are on the clean face, as spectra are aligned in practice. A measured spectrum counts from the sample's Fermi level, and so lies several eV lower, so it's the distances between the lines here, the substrate's included, that compare with one. A shift is this line less the other, so that a positive one is a higher binding energy. Its initial-state part is the change in the depth of the shell's Kohn–Sham level without a hole, and its final-state part is the rest, which is negative where the hole is better screened. Satellites, multiplets and vibrations are left out.", "method": "Plane-wave PAW DFT in VASP 6.6.1, in r²SCAN, HSE06 and PBEsol, all on that one structure, with a cutoff of 450 eV, real-space projectors, Gaussian smearing of 0.05 eV, the Γ point, and the Coulomb kernel cut off across the vacuum. The PAW files are O, Si_GW, H, Sb_d_GW, C and N_GW. Each energy is the difference of two self-consistent total energies, with and without the hole (ΔSCF). The hole is spherical and has no spin, and the rest of the core is frozen. The runs have no spin. The electron leaves the slab. Our own classical correction turns the thin slab, with a hole in every cell, into a thick solid with one hole. It treats the hole as a charge in a layered dielectric (after Komsa and Pasquarello, Phys. Rev. Lett. 110, 095505, 2013), whose permittivity is the slab's own answer to a field in r²SCAN. With a hole the bands' fillings are held, with few or no empty bands, so VASP's warnings of too few bands and of their order are expected. The energy is minimised until a step gains under 3 meV, or for at most 16 steps (twice, if those still gain over 30), in PBEsol from the ground state's orbitals, and then in each other functional from the last one's. That aims at the state which grows out of the ground state, though where the hole pulls an empty level down, electrons can drift into it. Charges are Bader's, from critic2, and count the hole's own. They're only a rough guide to a shift, since a hole makes its atom's basin swell, and the border between two atoms of one element moves easily. So a species' gain of Bader electrons overstates what the hole draws from the slab, most of all where its atom is bonded to the surface. A bond here is a distance within about 0.4 Å of the sum of two covalent radii.", "scale": "The calculation gives only differences, so each functional is made to match one measured line of each element, which no shift depends on: Sb 3d5/2 at 528.2 eV from the Fermi level in antimony (as given by the X-Ray Data Booklet), with HSE06 made to match r²SCAN on SbH3 gas instead; N 1s at 405.52 eV in NH3 gas (as given by Jana and Herbert, 2023); C 1s at 290.84 eV in CH4 gas (as given by Wang and Chong, 2025); O 1s at 539.9 eV in H2O gas (as given by Ozaki et al., 2016); Si 2p3/2 at 107.1 eV in SiH4 gas (our estimate from the 107.3 eV that Ozaki et al., 2016 give for Si 2p, which we take for the doublet's centre). ", "known_errors": "Our lab check was on OH, water and small molecules on oxides, half of them on TiO₂. r²SCAN missed 14 measured shifts between two lines of one element in one sample by 0.30 eV on average, or 11% of their mean size (HSE06 by 0.31 eV and PBEsol by 0.29 eV), and by 1.1 at most, and had the right sign in 14 of the 14 of 0.2 eV or more. It missed 4 distances between lines of unlike elements by 0.34 eV on average, or 0.16% (HSE06 by 0.26 eV and PBEsol by 0.53 eV), and by 0.5 at most. That met our own marks. It had no case like this one, with such a species on this sort of substrate, so these values' errors may be larger. The scale of Sb is set in a metallic crystal, and carries over to other materials less well. On such scales r²SCAN's binding energies of gases were off from measurements by -0.1 to +0.1 eV for Sn, -1.2 to -0.3 eV for Ti, -1.1 to -0.3 eV for Cr, +0.3 to +0.4 eV for Fe and +0.2 to +0.9 eV for Co (at most 0.3%), and no other element was tested. A distance between such a line and another element's has that error too, and shifts between like compounds should be surer. On the molecules by which we chose the PAW files, r²SCAN's shifts differed on average from those of all-electron PySCF, whose whole core relaxes, by 0.01 eV for Sb (0%; 3 molecules; 0.03 eV in the final-state part alone), 0.04 eV for N (1%; 8 molecules; 0.02 eV in the final-state part alone), 0.05 eV for C (1%; 10 molecules; 0.03 eV in the final-state part alone), 0.03 eV for O (2%; 8 molecules; 0.05 eV in the final-state part alone) and 0.18 eV for Si (7%; 6 molecules; 0.11 eV in the final-state part alone). In tests on a few insulators and semiconductors, a line moved by 0.03 eV on average and 0.16 at most with the holes twice as far apart, at the same coverage (21 holes, in PBEsol); by 0.03 eV on average and 0.10 at most with a thicker slab (9 holes, in PBEsol); by 0.01 eV on average and 0.08 at most with a finer k-mesh (15 holes, in PBEsol); by 0.03 eV on average and 0.13 at most with a cutoff of 600 eV and exact projectors (9 holes, in r²SCAN). Between our thin slabs of one compound, the distance of the substrate's own lines from each other varies by up to about 0.4 eV (0.7 in SrTiO₃). No shift of a surface species from a free molecule was checked against measurements, and such a one also has the error of the face's vacuum level. The lines are for this coverage, and include the field of the species in the other cells. In three PBEsol tests outside metals, a quarter of the coverage moved a line by 0.14 to 0.37 eV, or 14 to 27% of the species' change to the vacuum level. A line also depends on its structure: bonds 0.02 Å shorter moved one molecule's Hf 4f by 0.22 eV.", "substrate": {"about": "Its own lines are of a hole on one atom near the clean slab's middle, which is only 4 Å under its outermost atoms, moved by their initial-state shifts to the mean of that element's atoms there.", "binding_energy_eV": {"Si 2p3/2": {"r²SCAN": 108.64, "HSE06": 108.69, "PBEsol": 108.4}, "O 1s": {"r²SCAN": 537.97, "HSE06": 537.95, "PBEsol": 537.94}}, "electronic_permittivity_in_the_slab's_middle_in_r²SCAN": 2.2, "change_of_the_vacuum_level_from_the_clean_face's_in_r²SCAN_eV": -0.84}, "lines": [{"line": "Sb 3d5/2", "atom": "Sb1", "which_is": "Sb in C6H19N3Sb, bonded to 3 N, and to O of the surface", "atoms_like_it_with_itself": 1, "bond_lengths_ang": {"N": [2.09, 2.09, 2.33], "surface O": [2.16]}, "height_over_the_clean_face's_outermost_heavy_atom_ang": 2.0, "doubt": "Its energy was slow to settle, probably as electrons drifted into a level that the hole pulls down. So every functional's value may include some or all of that transfer, and a measured line may be split, or lie higher. ", "binding_energy_eV": {"r²SCAN": 535.25, "HSE06": 535.41, "PBEsol": 535.18}, "shifts": [{"from": "free Sb(NMe2)3's Sb bonded to 3 N", "eV": {"r²SCAN": 0.56, "HSE06": 0.61, "PBEsol": 0.52}, "initial-state_part_in_r²SCAN_eV": 1.21, "final-state_part_in_r²SCAN_eV": -0.65}], "in_r²SCAN": {"bader_charge_without_and_with_the_hole_e": [1.72, 1.94], "species'_gain_of_bader_electrons_with_the_hole": 0.16, "correction_for_the_hole's_images_already_included_eV": 2.31}}, {"line": "N 1s", "atom": "N2", "which_is": "N in C6H19N3Sb, bonded to H, 2 C and Sb", "atoms_like_it_with_itself": 1, "bond_lengths_ang": {"H": [1.02], "C": [1.46, 1.48], "Sb": [2.33]}, "height_over_the_clean_face's_outermost_heavy_atom_ang": 1.7, "doubt": "Its energy was slow to settle, probably as electrons drifted into a level that the hole pulls down. So every functional's value may include some or all of that transfer, and a measured line may be split, or lie higher. ", "binding_energy_eV": {"r²SCAN": 405.82, "HSE06": 405.89, "PBEsol": 405.89}, "shifts": [{"from": "free Sb(NMe2)3's N bonded to 2 C and Sb", "eV": {"r²SCAN": 2.51, "HSE06": 2.52, "PBEsol": 2.39}, "initial-state_part_in_r²SCAN_eV": 2.8, "final-state_part_in_r²SCAN_eV": -0.29}], "in_r²SCAN": {"bader_charge_without_and_with_the_hole_e": [-1.21, -1.24], "species'_gain_of_bader_electrons_with_the_hole": 0.09, "correction_for_the_hole's_images_already_included_eV": 2.29}}, {"line": "C 1s", "atom": "C3", "which_is": "C in C6H19N3Sb, bonded to 3 H and N", "atoms_like_it_with_itself": 4, "bond_lengths_ang": {"H": [1.09, 1.1, 1.1], "N": [1.45]}, "height_over_the_clean_face's_outermost_heavy_atom_ang": 4.9, "doubt": "Its energy was slow to settle, probably as electrons drifted into a level that the hole pulls down. So every functional's value may include some or all of that transfer, and a measured line may be split, or lie higher. ", "binding_energy_eV": {"r²SCAN": 291.29, "HSE06": 291.29, "PBEsol": 291.35}, "shifts": [{"from": "free Sb(NMe2)3's C bonded to 3 H and N", "eV": {"r²SCAN": 0.38, "HSE06": 0.37, "PBEsol": 0.43}, "initial-state_part_in_r²SCAN_eV": 0.89, "final-state_part_in_r²SCAN_eV": -0.51}], "in_r²SCAN": {"bader_charge_without_and_with_the_hole_e": [0.45, -0.72], "species'_gain_of_bader_electrons_with_the_hole": 0.09, "range_of_the_like_atoms'_initial-state_shifts_from_this_one_eV": [-0.07, 0.07], "correction_for_the_hole's_images_already_included_eV": 2.48}}, {"line": "C 1s", "atom": "C4", "which_is": "C in C6H19N3Sb, bonded to 3 H and N", "atoms_like_it_with_itself": 2, "bond_lengths_ang": {"H": [1.09, 1.09, 1.09], "N": [1.48]}, "height_over_the_clean_face's_outermost_heavy_atom_ang": 1.5, "doubt": "Its energy was slow to settle, probably as electrons drifted into a level that the hole pulls down. So every functional's value may include some or all of that transfer, and a measured line may be split, or lie higher. ", "binding_energy_eV": {"r²SCAN": 291.76, "HSE06": 291.79, "PBEsol": 291.76}, "shifts": [{"from": "free Sb(NMe2)3's C bonded to 3 H and N", "eV": {"r²SCAN": 0.86, "HSE06": 0.87, "PBEsol": 0.84}, "initial-state_part_in_r²SCAN_eV": 1.43, "final-state_part_in_r²SCAN_eV": -0.57}], "in_r²SCAN": {"bader_charge_without_and_with_the_hole_e": [0.32, -0.77], "species'_gain_of_bader_electrons_with_the_hole": 0.06, "correction_for_the_hole's_images_already_included_eV": 2.26}}, {"line": "N 1s", "atom": "N5", "which_is": "N in C6H19N3Sb, bonded to 2 C and Sb", "atoms_like_it_with_itself": 1, "bond_lengths_ang": {"C": [1.44, 1.45], "Sb": [2.09]}, "height_over_the_clean_face's_outermost_heavy_atom_ang": 4.1, "doubt": "Its energy was slow to settle, probably as electrons drifted into a level that the hole pulls down. So every functional's value may include some or all of that transfer, and a measured line may be split, or lie higher. ", "binding_energy_eV": {"r²SCAN": 403.28, "HSE06": 403.29, "PBEsol": 403.48}, "shifts": [{"from": "free Sb(NMe2)3's N bonded to 2 C and Sb", "eV": {"r²SCAN": -0.03, "HSE06": -0.07, "PBEsol": -0.01}, "initial-state_part_in_r²SCAN_eV": 0.59, "final-state_part_in_r²SCAN_eV": -0.62}], "in_r²SCAN": {"bader_charge_without_and_with_the_hole_e": [-1.3, -1.2], "species'_gain_of_bader_electrons_with_the_hole": 0.11, "correction_for_the_hole's_images_already_included_eV": 2.4}}, {"line": "N 1s", "atom": "N6", "which_is": "N in C6H19N3Sb, bonded to 2 C and Sb", "atoms_like_it_with_itself": 1, "bond_lengths_ang": {"C": [1.46, 1.46], "Sb": [2.09]}, "hydrogen_bonds": ["accepted from O, 1.62 Å from the H"], "height_over_the_clean_face's_outermost_heavy_atom_ang": 1.8, "doubt": "Its energy was slow to settle, probably as electrons drifted into a level that the hole pulls down. So every functional's value may include some or all of that transfer, and a measured line may be split, or lie higher. ", "binding_energy_eV": {"r²SCAN": 404.09, "HSE06": 404.13, "PBEsol": 404.27}, "shifts": [{"from": "free Sb(NMe2)3's N bonded to 2 C and Sb", "eV": {"r²SCAN": 0.78, "HSE06": 0.77, "PBEsol": 0.77}, "initial-state_part_in_r²SCAN_eV": 1.34, "final-state_part_in_r²SCAN_eV": -0.56}], "in_r²SCAN": {"bader_charge_without_and_with_the_hole_e": [-1.27, -1.19], "species'_gain_of_bader_electrons_with_the_hole": 0.14, "correction_for_the_hole's_images_already_included_eV": 2.29}}, {"line": "O 1s", "atom": "O7", "which_is": "surface O bonded to Si, and to Sb of the species", "atoms_like_it_with_itself": 1, "bond_lengths_ang": {"Si": [1.58], "species Sb": [2.16]}, "height_over_the_clean_face's_outermost_heavy_atom_ang": -0.1, "doubt": "Its energy was slow to settle, probably as electrons drifted into a level that the hole pulls down. So every functional's value may include some or all of that transfer, and a measured line may be split, or lie higher. ", "binding_energy_eV": {"r²SCAN": 535.62, "HSE06": 535.57, "PBEsol": 535.74}, "shifts": [{"from": "the substrate's own line", "eV": {"r²SCAN": -2.35, "HSE06": -2.38, "PBEsol": -2.2}, "initial-state_part_in_r²SCAN_eV": -1.5, "final-state_part_in_r²SCAN_eV": -0.85}], "in_r²SCAN": {"bader_charge_without_and_with_the_hole_e": [-1.52, -0.88], "correction_for_the_hole's_images_already_included_eV": 2.18}}], "agreement_of_the_functionals": {"shifts_whose_sign_they_agree_on": 6, "shifts_whose_sign_they_disagree_on": 0, "other_shifts_within_0.1_eV_of_zero_in_one_or_more": 1, "their_mean_span": "0.08 eV, or 8% of the shifts' mean size"}, "clean_face's_top_atoms'_binding_energies_in_r²SCAN_eV": ["O bonded to H and Si, 0.3 Å deep: 538.52", "O bonded to 2 Si, 1.3 Å deep: 538.13", "O bonded to 2 Si, 1.9 Å deep: 538.04", "O bonded to 2 Si, 2.9 Å deep: 537.98"], "structure": {"about": "In Å, with z along the outward normal. The atoms with lines are numbered, and the rest of the species and the slab's nearest atoms follow.", "cell_ang": [[12.857, 0.0, 0.0], [-2.052, 12.692, 0.0], [0.0, 0.0, 24.0]], "atoms": ["Sb1 0.00 0.00 0.00", "N2 1.73 -1.53 -0.30", "C3 0.74 0.52 2.88", "C4 2.95 -0.72 -0.49", "N5 0.06 -0.45 2.04", "N6 -1.73 -1.13 -0.28", "O7 0.26 -0.47 -2.09", "H 1.45 -1.91 -1.21", "C 1.93 -2.60 0.68", "H 2.10 -2.15 1.66", "H 1.05 -3.23 0.72", "H 2.80 -3.20 0.41", "H 2.80 -0.02 -1.31", "H 3.80 -1.37 -0.72", "H 3.16 -0.18 0.43", "C -0.32 -1.62 2.79", "H -1.08 -1.38 3.55", "H 0.52 -2.08 3.32", "H -0.75 -2.38 2.14", "H 1.67 0.12 3.32", "H 1.00 1.41 2.30", "H 0.10 0.84 3.71", "C -2.79 -0.88 0.70", "C -1.61 -2.55 -0.60", "H -2.82 0.18 0.96", "H -2.67 -1.45 1.62", "H -3.75 -1.14 0.25", "H -0.85 -2.70 -1.36", "H -2.57 -2.91 -1.01", "H -1.38 -3.17 0.28", "Si 0.50 0.34 -3.43", "H -2.49 -0.67 -1.64", "H 1.83 -4.01 -2.11", "O 0.88 -3.97 -2.28", "O 0.78 -0.69 -4.67", "O -3.16 -0.43 -2.38", "O 3.91 -3.62 -2.08", "O -0.81 1.23 -3.82", "O 1.76 1.39 -3.34", "O -2.47 -2.62 -3.85", "O 2.91 -1.97 -3.78", "H 4.30 -4.50 -1.97", "Si 4.24 -2.84 -3.48", "O 5.50 -1.84 -3.35", "Si 0.47 -4.47 -3.78", "O -1.11 -4.78 -3.89", "O -3.65 -4.97 -3.33", "Si -3.30 -1.22 -3.78", "O 4.29 1.52 -3.97", "H -3.30 1.70 -2.10", "Si -2.57 -4.18 -4.24", "Si 1.74 -1.96 -4.91"]}, "run_times": ["the ground state of a slab in VASP, in PBEsol and then r²SCAN and then HSE06, with its answer to a field (140 atoms): 5,342 s on 16 vCPUs (AMD EPYC).", "a core hole of a slab in VASP, in PBEsol and then r²SCAN and then HSE06, 7 runs (140 atoms): 1,448 to 2,529 s each on 16 vCPUs (AMD EPYC)."]}